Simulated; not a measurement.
{"formula": "C8H2I3NO4Pb", "space_group": "P3_1", "property": "effective masses", "method": {"name": "r²SCAN+rVV10 without spin–orbit coupling or phonons, as the bare bands' conductivity masses, averaged over each edge's carriers at 300 K", "program": "The DFT code and BoltzTraP2 26.3.1", "known_error": "In our tests against HSE06 with spin–orbit coupling, r²SCAN's mean masses were 8% off for the electrons of 12 semiconductors and 13% off for the holes of nine, which were mostly too light."}, "notes": ["A carrier's mass is the harmonic mean over directions.", "The distance to the next band is the least at one k-point, among the states within 0.1 eV of the edge.", "A density-of-states mass gives the effective density of states at 300 K, and can lie under the conductivity mass where a band isn't parabolic.", "Spin–orbit coupling on its heavy atoms can change the masses markedly.", "The remaining notes are on the crystal's structure and ground state.", "The gap in r²SCAN+rVV10 is typically 20 to 30% too narrow, by our tests."], "structure": {"cell": {"a": 9.342, "c": 12.066}, "sites": [["Pb", "3a", 0.0433, 0.1456, -0.0039], ["C", "3a", 0.1941, 0.0583, 0.2384], ["C", "3a", 0.3744, 0.1765, 0.217], ["C", "3a", 0.3947, 0.2165, 0.866], ["C", "3a", 0.4286, 0.344, 0.2042], ["C", "3a", 0.4907, 0.1249, 0.2128], ["C", "3a", 0.5383, 0.1336, 0.5202], ["C", "3a", 0.5787, 0.3412, 0.8673], ["C", "3a", 0.5962, 0.3045, 0.5233], ["O", "3a", 0.088, 0.0238, 0.1633], ["O", "3a", 0.1535, 0.0006, 0.3349], ["O", "3a", 0.3239, 0.1737, 0.958], ["O", "3a", 0.3312, 0.1704, 0.7717], ["N", "3a", 0.3726, 0.0205, 0.5049], ["H", "3a", 0.0937, 0.4455, 0.8179], ["H", "3a", 0.3139, 0.0549, 0.4485], ["I", "3a", 0.1296, 0.5418, 0.5507], ["I", "3a", 0.1702, 0.7469, 0.882], ["I", "3a", 0.42, 0.3817, 0.5166]], "relaxed_in": "r²SCAN+rVV10", "starting_structure": "a measured one from the Crystallography Open Database"}, "values": {"electron_mass_mₑ": 1.2, "electron_masses_by_direction_mₑ": {"in the ab plane": 0.8, "along c": 16}, "electron_density_of_states_mass_mₑ": 1.9, "effective_density_of_conduction_states_at_300_K_per_cm3": 6.6e+19, "conduction_bottom_at": "A", "distance_to_the_next_conduction_band_eV": 0.0, "hole_mass_mₑ": 2.6, "hole_masses_by_direction_mₑ": {"in the ab plane": 2.2, "along c": 4.0}, "hole_density_of_states_mass_mₑ": 2.2, "effective_density_of_valence_states_at_300_K_per_cm3": 8.4e+19, "valence_top_at": "A", "distance_to_the_next_valence_band_eV": 0.0}, "ground_state": {"method": "r²SCAN+rVV10", "program": "dft", "energy_above_hull_meV_per_atom": 302, "magnetic_order": "none"}, "run_times": {"this_property": ["r²SCAN+rVV10 single point with band energies, 5 runs (57 atoms, 12 k-points): from 22 s (bands at 16 k-points) to 7.8 min (bands at 320 k-points) on 16 vCPUs (AMD EPYC), summing to 16 min.", "BoltzTraP2, band interpolation and Boltzmann transport (57 atoms, 6 bands, 144 irreducible k-points): 4 s on 4 vCPUs (AMD EPYC).", "Together these used 4.4 vCPU-hours."]}}